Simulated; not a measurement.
{"formula": "Sr2AgGa3Al4", "space_group": "P-4m2", "property": "Bader charges", "method": {"name": "r²SCAN, with Bader's analysis of the density", "program": "our DFT code", "known_error": "In our tests on over 100 crystals, our DFT code's and VASP's mean charges of an element differed by 0.01 e in the median, and by about 0.3 e at most, in perchlorates, where our DFT code's match a calculation with all the electrons."}, "notes": ["Sites are numbered by element in the order of the structure's list, and are given only where an element's atoms differ by 0.05 e or more.", "A Bader charge is not an oxidation state: in a salt it's usually smaller, and in an alloy it also counts how the atoms share the space.", "Our own script averages the atoms' charges, and gives any maximum of the density on a bond between two like atoms of a non-metal or metalloid to those atoms.", "Electrons between the atoms, as in an electride, count as an atom's unless the density has a maximum there."], "structure": {"cell": {"a": 4.36, "c": 11.153}, "sites": [["Sr", "2g", 0, 0.5, 0.2492], ["Ag", "1a", 0, 0, 0], ["Ga", "1b", 0.5, 0.5, 0], ["Ga", "2g", 0, 0.5, 0.6369], ["Al", "1c", 0.5, 0.5, 0.5], ["Al", "1d", 0, 0, 0.5], ["Al", "2g", 0, 0.5, 0.8689]], "relaxed_in": "r²SCAN", "starting_structure": "a calculated one from the Alexandria database"}, "values": {"mean_charges_e": {"Sr": 1.34, "Ag": -1.29, "Ga": -1.66, "Al": 0.9}, "charges_of_unlike_sites_e": {"Ga1": -1.1, "Ga2": -1.94, "Al1": 0.87, "Al2": 0.86, "Al3": 0.93}, "mean_basin_volumes_Å3": {"Sr": 19.2, "Ag": 27.0, "Ga": 29.3, "Al": 14.7}}, "ground_state": {"method": "r²SCAN", "program": "our DFT code", "energy_above_hull_meV_per_atom": 21, "magnetic_order": "none"}, "run_times": {"this_property": ["Our DFT code, r²SCAN single point with Bader charges (10 atoms, 384 k-points): 36 s on 4 vCPUs (AMD EPYC)."]}}